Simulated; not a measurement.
{"formula": "Pt6AuZn", "space_group": "P4/mmm", "property": "optical response and colour of a metal", "method": {"name": "r²SCAN", "program": "dft", "known_error": "In our tests on 21 metals, its reflectance near 633 nm missed the measured one by 4 percentage points in the median, but by 19 to 28 in copper, TiN and AuAl₂, and in an earlier test by 38 in VN."}, "notes": ["The spectrum is that of independent particles, without local fields or spin–orbit coupling. The free electrons' damping isn't calculated, but taken as 0.1 eV. The transitions between bands are smeared by 0.1 eV, and their lifetimes, which would smooth peaks and dips, are left out.", "A reflectance is a flat surface's at normal incidence, and the colour is that of its mirror reflection in daylight. They and ε are means over polarisations. The film is free-standing and has that mean ε, and the sunlight is AM1.5G. The sphere is far smaller than the wavelength, and a value for a range is a mean over photon energy.", "The lowest plasmon is taken as the first energy at which ε₁ rises through zero with an ε₂ under 2, or under 5 if that zero is sharp."], "values": {"unscreened_plasma_energy_of_free_electrons_eV": 5.74, "least_unscreened_plasma_energy_over_polarisations_eV": 5.67, "polarisation_of_plasmon_and_onset": "none, as they are those of the mean ε", "lowest_plasmon_eV": null, "interband_onset_eV": null, "reflectance_percent": {"450 nm": 63, "550 nm": 70, "633 nm": 71, "650 nm": 72}, "permittivity_at_633_nm": {"ε1": -16, "ε2": 21}, "interband_ε2": {"0.5 eV": 118, "0.75 eV": 89, "1 eV": 45, "1.25 eV": 31, "1.5 eV": 30, "2 eV": 20, "3 eV": 11, "5 eV": 4.9}, "plasmonic_quality_−ε1/ε2_at_633_nm": 0.75, "colour_CIELAB": {"L*": 87, "a*": -1, "b*": 5, "C*": 5}, "sunlight_absorbed_by_an_opaque_piece_percent": 26, "daylight_through_a_10_nm_film_percent": 21, "width_of_hyperbolic_range_eV": 0.0, "absorption_of_a_small_sphere_in_water_um2_per_um3": {"400 to 700 nm": 15, "700 to 1350 nm": 2.8}, "mean_interband_ε2_from_800_to_2500_nm": 57}, "structure": {"cell": {"a": 3.931, "c": 7.911}, "sites": [["Pt", "1a", 0, 0, 0], ["Pt", "1b", 0, 0, 0.5], ["Pt", "4i", 0, 0.5, 0.2594], ["Au", "1c", 0.5, 0.5, 0], ["Zn", "1d", 0.5, 0.5, 0.5]], "relaxed_in": "r²SCAN", "starting_structure": "a calculated one from the Alexandria database"}, "ground_state": {"method": "r²SCAN", "program": "dft", "energy_above_hull_meV_per_atom": 44, "magnetic_order": "none"}, "notes_on_the_results": {"notes": ["The free electrons' plasma energy is 5.74 eV (5.8 across c and 5.7 along c). The mean ε₁ first rises through zero at 5.45 eV, but with an ε₂ of 4.7 that is too damped to count as a plasmon. With such a loss a zero counts only if its width is under a fifth of its energy, and this one's width is 3.98 eV. The mean ε has no plasmon up to 24 eV.", "The mean ε₂ of the transitions between bands is already over 1 at 0.3 eV, the lowest energy that is looked at, so no onset is given.", "At 633 nm, depending on the polarisation, it reflects 72% across c and 69% along c, a contrast of 3 points.", "The absorption of a small sphere of it in water has no strong, clear peak between 0.5 and 5 eV, but rises to 93 μm² per μm³ by 5 eV. The sphere's plasmon needs ε₁ near −3.5 and a small ε₂.", "From 5.59 eV to 6.07 eV, ε₁ is negative for one polarisation and positive for another, and that is the widest of several such stretches. But to count as hyperbolic it has to be larger in size than ε₂ in both, and no such range is 0.05 eV wide. Within that stretch it comes nearest at 5.92 eV, where ε is 0.31 + 4.7i across c and −0.31 + 4.8i along c."]}, "run_times": {"this_property": ["r²SCAN single point with independent-particle optics (8 atoms, 486 k-points, 140 bands, k·p interpolation between the k-points): 1.7 min on 4 vCPUs (AMD EPYC)."]}}